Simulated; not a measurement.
{"formula": "K3NaRe2O9", "space_group": "P6_3/mmc", "property": "effective masses", "method": {"name": "r²SCAN without spin–orbit coupling or phonons, as the bare bands' conductivity masses, averaged over each edge's carriers at 300 K", "program": "The DFT code and BoltzTraP2 26.3.1"}, "notes": ["A carrier's mass is the harmonic mean over directions.", "The distance to the next band is the least at one k-point, among the states within 0.1 eV of the edge.", "Spin–orbit coupling on its heavy atoms can change the masses markedly.", "Values are capped at 50 mₑ. A heavier mass is only rough, and the interpolation's noise can make it far too light.", "The remaining notes are on the crystal's structure and ground state.", "The gap in r²SCAN is typically 20 to 30% too narrow, by our tests."], "caution": "Some of these results are doubtful; see the notes after them.", "structure": {"cell": {"a": 5.997, "c": 14.309}, "sites": [["K", "2b", 0, 0, 0.25], ["K", "4f", "1/3", "2/3", 0.1155], ["Na", "2a", 0, 0, 0], ["Re", "4f", "1/3", "2/3", 0.6488], ["O", "6h", 0.5298, 0.0596, 0.25], ["O", "12k", 0.1819, 0.3638, 0.5935]], "relaxed_in": "r²SCAN", "starting_structure": "a calculated one from the Materials Project"}, "values": {"electron_mass_mₑ": 3.1, "electron_masses_by_direction_mₑ": {"in the ab plane": 6.7, "along c": 1.5}, "electron_density_of_states_mass_mₑ": 5.3, "effective_density_of_conduction_states_at_300_K_per_cm3": 3.1e+20, "conduction_bottom_at": "Γ", "distance_to_the_next_conduction_band_eV": 0.0, "hole_mass_mₑ": 5.4, "hole_masses_by_direction_mₑ": {"in the ab plane": 3.6, "along c": "over 50"}, "hole_density_of_states_mass_mₑ": 5.8, "effective_density_of_valence_states_at_300_K_per_cm3": 3.5e+20, "valence_top_at": "Γ", "distance_to_the_next_valence_band_eV": 0.0}, "ground_state": {"method": "r²SCAN", "program": "dft", "energy_above_hull_meV_per_atom": 0, "magnetic_order": "none"}, "notes_on_the_results": {"notes": ["Two bands meet at the conduction bottom, to within 5 meV.", "Holes, whose edge lies at Γ: 3.65 mₑ in the ab plane and 99 along c, with a harmonic mean of 5.37. Their density-of-states mass, with all bands and valleys, is 5.78 mₑ. At the edge's own wavevector, the next band lies 0.02 eV lower. Among the states within 0.1 eV of the edge, that vertical distance falls to zero."], "on_the_method": {"known_error": "We have no test on bands as narrow as its electrons' and holes', whose masses depend strongly on the functional, and whose real carriers often hop as small polarons."}}, "run_times": {"this_property": ["r²SCAN single point with band energies, 6 runs (30 atoms, 32 k-points): from 8 s (bands at 16 k-points) to 64 s (bands at 320 k-points) on 16 vCPUs (AMD EPYC), summing to 2.7 min.", "BoltzTraP2, band interpolation and Boltzmann transport (30 atoms, 12 bands, 186 irreducible k-points): 14 s on 4 vCPUs (AMD EPYC).", "Together these used 44 vCPU-minutes."]}}